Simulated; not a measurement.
{"formula": "Tl2NiCl8", "space_group": "C2/m", "property": "electric field gradients and quadrupole couplings", "method": {"name": "r²SCAN+U+rVV10 (U = 2.4 eV on Ni)", "program": "our DFT code", "known_error": "In our tests on 74 crystals, none a known magnet or with a U, 83 quadrupole couplings lay typically 10% from the measured ones, but small ones can be far off, and in four salts with nearly degenerate d orbitals Fe's Mössbauer splittings were mostly 1.6 to 3 times too large."}, "notes": ["The gradients are for atoms at rest. Vzz is the tensor's principal value of largest size. A coupling is the size of eQVzz/h, for the isotope's tabulated quadrupole moment Q (Stone, IAEA, INDC(NDS)-0833, 2021). A site's number counts its element's sites in the structure's order.", "Spin–orbit coupling is left out, which can move the gradients at and beside Tl. In our tests it moved some heavy elements' by next to nothing, and Bi's in Bi₂Se₃ by over half.", "The gradient at Ni is less sure than the known error says. In our repeats of gradients over 0.3 × 10²¹ V/m² that passed our other checks, our DFT code's and VASP's sizes differed by over a quarter at 17 of 48 sites of Ni and 12 of 44 of Ir, against 4% of all others.", "We haven't compared a gradient at Tl with measurement, so the known error doesn't cover it.", "The gradients are those of the magnetic state, whose order, uneven filling of the orbitals or slight distortion can give a site a gradient or an asymmetry that the structure's symmetry forbids. Where it makes a site's atoms differ, the largest is given. An NQR line leaves out the hyperfine field of that order, which would split it.", "The remaining notes are on the crystal's structure and ground state.", "In our tests on five chlorides and bromides, the gap in r²SCAN with a U was up to 1.5 eV too narrow.", "r²SCAN+U+rVV10 can choose the wrong magnetic order, or give one to a crystal that really has none."], "caution": "Some of these results are doubtful; see the notes after them.", "values": {"sites": {"Tl": {"Vzz_1e21_V_per_m2": -21.0, "asymmetry": 0.26}, "Ni": {"Vzz_1e21_V_per_m2": 0.26, "asymmetry": 0.51, "isotope": "61Ni", "quadrupole_coupling_size_MHz": 1.01, "highest_NQR_line_MHz": 0.529}, "Cl1": {"Vzz_1e21_V_per_m2": -3.01, "asymmetry": 0.02, "Vzz_axis": "along a", "isotope": "35Cl", "quadrupole_coupling_size_MHz": 5.95, "highest_NQR_line_MHz": 2.98}, "Cl2": {"Vzz_1e21_V_per_m2": -15.0, "asymmetry": 0.34, "Vzz_axis": "at 90° to its shortest bond (to Tl)", "isotope": "35Cl", "quadrupole_coupling_size_MHz": 29.7, "highest_NQR_line_MHz": 15.1}, "Cl3": {"Vzz_1e21_V_per_m2": 16.7, "asymmetry": 0.88, "Vzz_axis": "towards a neighbouring Tl", "isotope": "35Cl", "quadrupole_coupling_size_MHz": 33.0, "highest_NQR_line_MHz": 18.5}}}, "structure": {"cell": {"a": 11.724, "b": 7.765, "c": 6.172, "beta": 90.45}, "sites": [["Tl", "4g", 0, 0.2603, 0], ["Ni", "2c", 0, 0, 0.5], ["Cl", "4i", 0.1248, 0, 0.195], ["Cl", "4i", 0.37, 0, 0.8359], ["Cl", "8j", 0.1168, 0.2217, 0.6666]], "relaxed_in": "r²SCAN+U+rVV10 (U = 2.4 eV on Ni)", "starting_structure": "a guess, made by putting other elements into another crystal's structure, and relaxing or resizing it with learned potentials"}, "ground_state": {"method": "r²SCAN+U+rVV10", "program": "our DFT code", "energy_above_hull_meV_per_atom": 15, "magnetic_order": "antiferromagnetic", "kind_of_order_is_decided_in_this_method": false}, "notes_on_the_results": {"notes": ["By Löwdin's projections, Cl1's p orbital along the axis of Vzz holds 1.84 electrons, and the two across it 1.78 each on average; Cl2's p orbital along the axis of Vzz holds 1.94 electrons, and the two across it 1.70 each on average; Cl3's p orbital along the axis of Vzz holds 1.61 electrons, and the two across it 1.89 each on average. These counts move charge from anions to cations, so they compare only between sites with like neighbours, and to about 0.03 electron. In our tests such counts followed large changes of a gradient, but not always those of about 10%.", "Where the asymmetry is near 1, Vzz's sign and axis say little.", "The remaining notes are on the crystal's structure and ground state.", "The crystal's relaxation began in space group C2/c with 22 atoms in the primitive cell, and ended within 0.03 Å of the higher symmetry of space group C2/m.", "The magnetic order is undecided, since the lowest states are too close to rank with confidence."]}, "run_times": {"this_property": ["Our DFT code, r²SCAN+U+rVV10 single point with electric field gradients (22 atoms, 75 k-points, spin-polarised): 54 s on 16 vCPUs (AMD EPYC).", "Our DFT code, r²SCAN+U+rVV10 single point (22 atoms, 75 k-points, spin-polarised): 63 s on 16 vCPUs (AMD EPYC).", "Together these used 31 vCPU-minutes."]}}